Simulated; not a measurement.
{"formula": "La3PdGa5O14", "space_group": "P321", "property": "quasiparticle band gap", "method": {"name": "G₀W₀ from r²SCAN, without phonons or spin–orbit coupling, but for the values that name the coupling", "program": "dft", "known_error": "In our tests on nine compounds of Fe, Co, Ni, Ru or Pt without moments, whose gaps are under 3 eV, G₀W₀ from r²SCAN missed the measured gap by 0.25 eV on average, and was usually too wide."}, "notes": ["For the gap with spin–orbit coupling, each band edge is moved as the coupling moves it in r²SCAN.", "Excitons absorb light below this gap: by some tens of meV in a covalent semiconductor, by up to several tenths of an eV in an oxide, and by 1 to 4 eV where molecular ions or separate groups, such as NO₂⁻ or VO₄³⁻, hold them.", "The DFT code gives the quasiparticle levels, and our own scripts extrapolate them in plane waves and k-points and interpolate them onto a denser mesh of k-points.", "Coordinates of k are in the reciprocal axes of the conventional cell."], "values": {"band_gap_eV": 4.04, "gap_type": "indirect", "valence_top_at": "Γ", "conduction_bottom_at": "near k = (0.29, 0.35, 0.28)", "least_direct_gap_eV": 4.12, "least_direct_gap_at": "near k = (0.29, 0.35, 0.41)", "numerical_error_eV": 0.06, "quasiparticle_weight_at_valence_top": 0.75, "quasiparticle_weight_at_conduction_bottom": 0.77, "gap_between_the_same_states_in_r²SCAN_eV": 2.27, "gap_between_the_same_states_with_bare_exchange_eV": 12.2, "band_gap_with_spin_orbit_eV": 3.99, "least_direct_gap_with_spin_orbit_eV": 4.1}, "structure": {"cell": {"a": 8.23, "c": 5.162}, "sites": [["La", "3e", 0.4221, 0, 0], ["Pd", "1a", 0, 0, 0], ["Ga", "2d", "1/3", "2/3", 0.4696], ["Ga", "3f", 0.7586, 0, 0.5], ["O", "2d", "1/3", "2/3", 0.8193], ["O", "6g", 0.0814, 0.2206, 0.7615], ["O", "6g", 0.1475, 0.6905, 0.305]], "relaxed_in": "r²SCAN", "starting_structure": "a guess, made by putting other elements into another crystal's structure, and relaxing or resizing it with learned potentials"}, "ground_state": {"method": "r²SCAN", "program": "dft", "energy_above_hull_meV_per_atom": 0, "band_gap_eV": 2.27, "magnetic_order": "none"}, "notes_on_the_results": {"notes": ["On 18 k-points, with the screening and the empty bands cut off at 100 eV, G₀W₀'s gap is an unconverged 3.92 eV. Extrapolating the mesh, from 9 and 18 points, changes that by −0.01 eV. Extrapolating the basis, by runs with harder PAW files and cutoffs of up to 260 eV on a coarser mesh, and by a remainder that is fitted to higher cutoffs in small cells, changes it by +0.13 eV. An edge lies between the mesh's points, where the correction is interpolated. The numerical error is about ±0.06 eV, mostly from the basis."]}, "run_times": {"this_property": ["G₀W₀@r²SCAN quasiparticle energies with their ground state, 4 runs (23 atoms): from 21 s (2 k-points, 788 bands, 100 eV screening cutoff) to 2.0 min (2 k-points, 1,577 bands, 165 eV screening cutoff) on 4 vCPUs (Intel Xeon), summing to 5.0 min.", "G₀W₀@r²SCAN quasiparticle energies with their ground state, 2 runs (23 atoms): 37 s (18 k-points, 788 bands, 100 eV screening cutoff) and 49 s (2 k-points, 3,003 bands, 260 eV screening cutoff) on 16 vCPUs (AMD EPYC).", "r²SCAN single point with band energies, 2 runs (23 atoms, 36 k-points): 19 s (bands at 3 k-points) and 23 s (bands at 5 k-points) on 4 vCPUs (Intel Xeon).", "r²SCAN+SOC single point with band energies (23 atoms, 36 k-points, with a search for the band edges over many further k-points): 27 s on 16 vCPUs (AMD EPYC).", "Together these used 53 vCPU-minutes."]}}